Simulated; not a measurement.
{"formula": "Nb2PtSe2S4", "space_group": "C2/m", "property": "plasma frequency and Fermi velocity", "method": {"name": "r²SCAN+rVV10", "program": "The DFT code and BoltzTraP2 26.3.1", "known_error": "In our tests on 28 metals, its plasma frequencies missed the measured ones by 13% in the median and were mostly too high, most of all in the magnets Fe and FeSn, at 1.7 and 2.6 times the measured."}, "notes": ["BoltzTraP2 interpolated the bands from 908 irreducible k-points. The sums over the Fermi surface are at 300 K, without spin–orbit coupling. The plasma frequency is Drude's, unscreened. All electrons are taken to have one mean free path λ, which isn't calculated. Correlations that make electrons heavier are left out."], "values": {"plasma_frequency_eV": 2.32, "rms_fermi_velocity_1e5_m_per_s": 5.5, "resistivity_times_mean_free_path_1e-16_ohm_m2": 52.2, "lowest_plasma_frequency_eV": 0.35, "highest_plasma_frequency_eV": 3.82, "resistivity_times_mean_free_path_along_best_axis_1e-16_ohm_m2": 20.1, "resistivity_times_mean_free_path_along_worst_axis_1e-16_ohm_m2": null}, "structure": {"cell": {"a": 12.254, "b": 3.311, "c": 9.965, "beta": 115.24}, "sites": [["Pt", "2a", 0, 0, 0], ["Nb", "4i", 0.3196, 0, 0.7078], ["Se", "4i", 0.0017, 0, 0.2472], ["S", "4i", 0.2093, 0, 0.1247], ["S", "4i", 0.3322, 0, 0.4532]], "relaxed_in": "r²SCAN+rVV10", "starting_structure": "a calculated one from the Open Quantum Materials Database"}, "ground_state": {"method": "r²SCAN+rVV10", "program": "dft", "energy_above_hull_meV_per_atom": 30, "magnetic_order": "none"}, "notes_on_the_results": {"notes": ["The plasma frequency is 3.82 eV along b, 1.22 at 12° from the normal to the ab plane and 0.35 at 12° from a, with a root mean square of 2.32. On their own k-mesh, these sums have 0.14 states per eV and atom at the Fermi level.", "The resistivity times λ is 20.1 × 10⁻¹⁶ Ω m² along b, 144 at 10° from the normal to the ab plane and 1500 at 10° from a, with a harmonic mean of 52.2. A product of over 999 isn't given as a value, since it is only rough, and the k-mesh's noise can make it far too low."]}, "run_times": {"this_property": ["r²SCAN+rVV10 single point with band energies, 5 runs (9 atoms, 288 k-points): from 14 s (bands at 125 k-points) to 22 s (bands at 908 k-points) on 16 vCPUs (AMD EPYC), summing to 83 s.", "BoltzTraP2, band interpolation and Boltzmann transport, 3 runs (9 atoms, 4 bands): from 2 s (326 irreducible k-points) to 5 s (908 irreducible k-points) on 4 vCPUs (AMD EPYC), summing to 10 s.", "Together these used 23 vCPU-minutes."]}}